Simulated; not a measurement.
{"formula": "La2Ni3Al9", "space_group": "C2/c", "property": "Bader charges", "method": {"name": "r²SCAN, with Bader's analysis of the density", "program": "our DFT code", "known_error": "In our tests on over 100 crystals, our DFT code's and VASP's mean charges of an element differed by 0.01 e in the median, and by about 0.3 e at most, in perchlorates, where our DFT code's match a calculation with all the electrons."}, "notes": ["Sites are numbered by element in the order of the structure's list, and are given only where an element's atoms differ by 0.05 e or more.", "A Bader charge is not an oxidation state: in a salt it's usually smaller, and in an alloy it also counts how the atoms share the space.", "Our own script averages the atoms' charges, and gives any maximum of the density on a bond between two like atoms of a non-metal or metalloid to those atoms.", "Electrons between the atoms, as in an electride, count as an atom's unless the density has a maximum there."], "structure": {"cell": {"a": 13.131, "b": 7.52, "c": 10.475, "beta": 114.64}, "sites": [["La", "8f", 0.1694, 0.0846, 0.2505], ["Ni", "4c", 0.25, 0.25, 0], ["Ni", "8f", 0.0844, 0.2458, 0.5008], ["Al", "4e", 0, 0.3736, 0.25], ["Al", "8f", 0.061, 0.0861, 0.9322], ["Al", "8f", 0.096, 0.4157, 0.04], ["Al", "8f", 0.1021, 0.317, 0.7467], ["Al", "8f", 0.2247, 0.4198, 0.4334]], "relaxed_in": "r²SCAN", "starting_structure": "a calculated one from the Alexandria database"}, "values": {"mean_charges_e": {"La": 1.06, "Ni": -2.33, "Al": 0.54}, "charges_of_unlike_sites_e": {"Ni1": -2.25, "Ni2": -2.37, "Al1": 0.33, "Al2": 0.61, "Al3": 0.79, "Al4": 0.33, "Al5": 0.54}, "mean_basin_volumes_Å3": {"La": 21.6, "Ni": 22.9, "Al": 13.7}}, "ground_state": {"method": "r²SCAN", "program": "our DFT code", "energy_above_hull_meV_per_atom": 90, "magnetic_order": "none"}, "run_times": {"this_property": ["Our DFT code, r²SCAN single point with Bader charges (28 atoms, 192 k-points): 35 s on 16 vCPUs (AMD EPYC)."]}}